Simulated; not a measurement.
{"formula": "Mg16MnAl12", "space_group": "Cm", "property": "magnetic ground state among collinear orders", "method": {"name": "r²SCAN", "program": "dft", "known_error": "On metals of V to Ni other than oxides and halides in our tests, it told rightly whether a magnet has a net moment or is an antiferromagnet in 82 of 96, made strong magnets' net moments 14% too large on average, and gave moments to 13 of 22 that have no magnetic order. Its competing phases and elements may have used any of our builds. Put on one zero, their energies agreed within 0.13 meV per atom in nine of ten, but about one magnetic run in fifty ended in another state."}, "notes": ["The moments are spins alone, and a site's is that within a sphere whose radius is about 0.4 of its atom's shortest bond.", "A label such as Al1 counts that element's sites, in the structure's order.", "Plain r²SCAN's moments in the antiferromagnetic metals that we tested were about right where the measured ones are large, but 1 to 2 μB too high where those are about 2 μB or less. Plain r²SCAN also gives moments, small or large, to many metals that have no magnetic order."], "caution": "Some of these results are doubtful; see the notes after them.", "values": {"magnetic_order": "antiferromagnetic", "kind_of_order_is_decided_in_this_method": true, "net_moment_μB_per_formula_unit": 0.0, "site_moments_μB": {"Mn": [3.87, -3.87], "Al1": [0.03, -0.03]}, "list_of_orders": [{"order": "the ground state's order (spins opposed in all of the Mn–Mn pairs at 8.96 Å and half at 9.01 Å)", "energy_meV_per_magnetic_atom": -16.7}, {"order": "spins opposed in none of the Mn–Mn pairs at 8.96 Å and all at 9.01 Å", "energy_meV_per_magnetic_atom": -3.0}, {"order": "parallel spins", "energy_meV_per_magnetic_atom": 0}, {"order": "spins opposed in all of the Mn–Mn pairs at 8.96 Å and none at 9.01 Å", "energy_meV_per_magnetic_atom": 0.5}]}, "structure": {"cell": {"a": 10.403, "b": 14.721, "c": 8.96, "beta": 124.97}, "sites": [["Mg", "2a", 0, 0, 0], ["Mg", "2a", 0.0117, 0, 0.653], ["Mg", "2a", 0.3436, 0, 0.3492], ["Mg", "2a", 0.6026, 0, 0.2904], ["Mg", "4b", 0.0136, 0.3018, 0.3177], ["Mg", "4b", 0.0365, 0.3613, 0.9952], ["Mg", "4b", 0.1999, 0.1972, 0.6883], ["Mg", "4b", 0.3278, 0.3282, 0.0049], ["Mg", "4b", 0.3401, 0.3416, 0.3981], ["Mg", "4b", 0.4404, 0.157, 0.6035], ["Mn", "2a", 0.3157, 0, 0.7018], ["Al", "2a", 0.6212, 0, 0.8161], ["Al", "2a", 0.8157, 0, 0.1826], ["Al", "4b", 0.0973, 0.0912, 0.3773], ["Al", "4b", 0.1806, 0.1835, 0.1862], ["Al", "4b", 0.2272, 0.4076, 0.6387], ["Al", "4b", 0.2753, 0.0894, -0.0012], ["Al", "4b", 0.4974, 0.3172, 0.8172]], "relaxed_in": "r²SCAN", "starting_structure": "a calculated one from the Alexandria database"}, "ground_state": {"method": "r²SCAN", "program": "dft", "energy_above_hull_meV_per_atom": 27}, "notes_on_the_results": {"notes": ["By their coarse meshes of k-points, the list's energies can be several meV off.", "Spins are opposed in all of the Mn–Mn pairs at 8.96 Å and in half at 9.01 Å. The spins form alternating (1 1 −1) layers, 7.3 Å apart. With its spins parallel, the net moment is 3.72 μB per formula unit, which counts the spin outside the spheres too.", "This is the lowest state found from six collinear starts. The list's distances and energies, per Mn, are from rougher runs with fewer k-points, on the structure relaxed from parallel spins. With the full k-points, and relaxed only where that promised a gain, this state lies 9.0 meV per Mn below parallel spins. Relaxing this order promised next to no gain, so its structure is the one to which the parallel start relaxed. The list leaves out further states, from +3.1 up."]}}